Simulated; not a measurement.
{"formula": "La2Rh2In", "space_group": "P4/mbm", "property": "orbital make-up of the electronic states", "method": {"name": "r²SCAN, with Löwdin's projections of the states", "program": "our DFT code", "known_error": "In our tests on 61 crystals, our DFT code and VASP agreed within 0.05 eV on a centre and 1 point on a share nine times in ten, but another choice of orbitals often changes a share by 10 to 60% of itself, and typically moves a centre by 0.1 eV, or by 0.3 for an early metal's d and 0.7 for a metal's p."}, "notes": ["Our DFT code projects the states on free atoms' orbitals, made orthogonal by Löwdin's method, and our own script averages over energy, so counts and shares are approximate.", "A shell's centre is the mean energy of the middle 80% of its filled states, over all its element's atoms, and its marks are the means around their 10% and 90% points. Its count includes its share of the bonds, so a formally empty shell has one too.", "Energies are from the Fermi level, and states are counted down to −12 eV, or −17 for La 5d, In 5s and In 5p. A shell may have gaps between its marks, so its centre is a mean and needn't be a level. Weight in a distant band can pull a mark far out, and the centre too.", "Densities of states are of both spins, and are converged to about 5%, except beside narrow peaks and in dips. Those at the Fermi level are averaged over about 0.1 eV, so beside a steep edge they take in its tail.", "The rest of the states lies in shells that aren't named, such as most elements' outer s, or in no orbital, as between the atoms. Most metals' empty p shells aren't projected on, so their neighbours' counts and shares take in part of that weight.", "The d shell of La is wide enough to take in part of the neighbours' states, so its weight in the filled states and at the Fermi level can be too high.", "The f shell of La is empty in the free atom, so its count is mixed in from other states, and its weight in the filled states and at the Fermi level depends much on the projection.", "These states are calculated without spin–orbit coupling, which would split In 5p."], "structure": {"cell": {"a": 7.676, "c": 3.97}, "sites": [["La", "4g", 0.1704, 0.6704, 0], ["Rh", "4h", 0.3639, 0.8639, 0.5], ["In", "2b", 0, 0, 0.5]], "relaxed_in": "r²SCAN", "starting_structure": "a calculated one from the Materials Project"}, "values": {"filled_shells": {"La 5d": {"electrons_per_atom": 2.1, "centre_eV": -2.28, "lower_mark_eV": -4.6, "upper_mark_eV": -0.4}, "La 4f": {"electrons_per_atom": 0.2, "centre_eV": -1.62, "lower_mark_eV": -2.9, "upper_mark_eV": -0.3}, "Rh 4d": {"electrons_per_atom": 8.4, "centre_eV": -2.08, "lower_mark_eV": -3.1, "upper_mark_eV": -1.0}, "In 5s": {"electrons_per_atom": 1.2, "centre_eV": -5.63, "lower_mark_eV": -6.4, "upper_mark_eV": -2.3}, "In 5p": {"electrons_per_atom": 2.0, "centre_eV": -2.08, "lower_mark_eV": -6.5, "upper_mark_eV": -0.4}}, "states_at_the_fermi_level_per_eV_per_atom": 0.56, "mean_states_per_eV_per_atom_in_ranges_from_the_fermi_level": {"−1.5 to 0 eV": 0.97, "−0.3 to 0 eV": 0.66, "0 to 0.3 eV": 0.54, "0 to 1.5 eV": 0.65}, "shares_at_the_fermi_level_percent": {"La 5d": 36, "Rh 4d": 27, "In 5p": 16, "La 4f": 5, "In 5s": 2, "the rest": 14}, "states_at_the_fermi_level_per_eV_per_atom_of_its_element": {"La 5d": 0.5, "La 4f": 0.071, "Rh 4d": 0.38, "In 5s": 0.048, "In 5p": 0.45}}, "ground_state": {"method": "r²SCAN", "program": "our DFT code", "energy_above_hull_meV_per_atom": 37, "magnetic_order": "none"}, "notes_on_the_results": {"notes": ["Within 1.5 eV of the Fermi level the density of states, per eV and atom and averaged over about 0.1 eV, is highest (2.29) at −1.40 eV. It stays above half of that from −1.63 to −1.18 eV. Within 1.5 eV of the Fermi level it is lowest (0.46) at −0.85 eV."]}, "run_times": {"this_property": ["Our DFT code, r²SCAN single point with density of states (10 atoms, 225 k-points, 1,377-point k-mesh for the density of states): 12 s on 16 vCPUs (AMD EPYC)."]}}